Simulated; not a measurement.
{"formula": "KTiO(AsO4)", "space_group": "Pna2_1", "property": "the electronic and static permittivities, Born charges and optical vibrations at Γ", "method": {"name": "the dielectric response, starting from the crystal as relaxed in r²SCAN+D3", "program": "our DFT code", "run_in": "r²SCAN+D3", "as_run": ["Our DFT code calculated the response to a field and the vibrations at Γ by perturbation theory in r²SCAN+D3, for the relaxed crystal."], "by_quantity": ["birefringence: r²SCAN+D3, of the electrons alone, at long wavelengths; in size", "refractive index: r²SCAN+D3, of the electrons alone, at long wavelengths"], "in_general": "Perturbation theory gives the electronic permittivity and, except in most magnets, the Born charges. Where it can't take the ground state's functional, another stands in. Harmonic vibrations give the ions' part. Against measurements, r²SCAN's electronic permittivity was typically 5% off (HSE06's 2%), at worst 31% high or 66% low, and the top frequency 3%. Across 120 crystals, r²SCAN's static permittivity was typically 4% off below 20, and 21% above. Our DFT code gives the electrons' response and force constants. A repeat uses VASP. Our own scripts take slopes where runs give only forces or Berry phases, impose symmetry and sum rules, find the modes, and apply Gonze and Lee's formulas."}, "notes": ["Our DFT code calculated the response to a field and the vibrations at Γ by perturbation theory in r²SCAN+D3, for the relaxed crystal."], "structure": {"cell": {"a": 13.079, "b": 6.556, "c": 10.737}, "sites": [["K", "4a", 0.1093, 0.1977, 0], ["K", "4a", 0.1236, 0.7785, 0.255], ["Ti", "4a", 0.1265, 0.507, 0.5601], ["Ti", "4a", 0.2453, 0.7665, 0.8123], ["As", "4a", 0.0022, 0.3304, 0.3048], ["As", "4a", 0.1809, 0.0095, 0.5537], ["O", "4a", 0.0048, 0.5375, 0.67], ["O", "4a", 0.0116, 0.5005, 0.4196], ["O", "4a", 0.0984, 0.8284, 0.827], ["O", "4a", 0.1067, 0.1806, 0.2877], ["O", "4a", 0.1046, 0.209, 0.5836], ["O", "4a", 0.1069, 0.8086, 0.5177], ["O", "4a", 0.2171, 0.562, 0.6774], ["O", "4a", 0.2194, 0.4573, 0.4271], ["O", "4a", 0.2375, 0.5409, 0.9323], ["O", "4a", 0.2409, 0.4689, 0.1762]], "relaxed_in": "r²SCAN+D3", "starting_structure": "a measured one from the Crystallography Open Database"}, "values": {"electronic_permittivity": 3.52, "static_permittivity": 18.9, "refractive_index": 1.877, "birefringence": 0.119, "lowest_optical_vibration_at_Γ_in_cm⁻¹": 40, "highest_vibration_at_Γ_without_the_longitudinal_shift_in_cm⁻¹": 944, "highest_vibration_at_Γ_with_the_longitudinal_shift_in_cm⁻¹": 946}, "notes_on_the_results": {"notes": ["Electronic permittivity ε∞, with the ions held: 3.36 along a, 3.41 along b and 3.81 along c, with a mean of 3.52. Well below the gap and above the vibrations, the mean gives a refractive index of 1.877, and the birefringence is 0.119.", "Born charges in e, as means over directions, with their range over an element's sites: K +1.22 to +1.24, Ti +5.61 to +5.92, As +3.86 to +3.91, O −2.77 to −1.97.", "Static permittivity, with the ions free and the cell held: 13.0 along a, 15.1 along b and 28.6 along c, with a mean of 18.9. Of the 15.4 that the ions add to the mean, 1.48 comes from the vibration at 171 cm⁻¹ (kinetic energy 49% O, 32% Ti and 13% As). The lowest vibration that adds 0.1 or more is at 40 cm⁻¹ (51% O, 22% As and 21% Ti), and adds 0.32. The polar vibrations' mean frequency, weighted by what each adds and taken over inverse squares, is 141 cm⁻¹.", "Optical vibrations at Γ, without the longitudinal shift, run from 40 to 944 cm⁻¹, and number 189. The lowest one's kinetic energy is 51% O, 22% As and 21% Ti, and the highest one's 86% O and 12% As. With the field that a long polar wave brings, the highest frequency in any direction is 946 cm⁻¹."]}, "run_times": {"this_calculation": ["Our DFT code, r²SCAN+D3 DFPT Γ-point phonons, permittivity and Born charges with their ground state (64 atoms, 12 k-points, further k-points of its own for the field's response): 13 min on 16 vCPUs (AMD EPYC)."]}}